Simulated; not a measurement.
{"formula": "K3IrH6", "space_group": "Fm-3m", "property": "band gap", "method": {"name": "HSE06, without phonons or spin–orbit coupling, but for the values that name the coupling", "program": "dft", "known_error": "In our tests on nine compounds of Pd, Pt or Ir without moments, none an oxide, fluoride or chloride, HSE06 missed the measured gap by 0.3 eV on average, either way."}, "notes": ["If this gap lies between the filled and the empty d levels of Ir, excitations within that shell can absorb light far below it.", "The change that spin–orbit coupling makes to the gap is from HSE06 made self-consistent with it."], "structure": {"cell": {"a": 8.332}, "sites": [["K", "4a", 0, 0, 0], ["K", "8c", 0.25, 0.25, 0.25], ["Ir", "4b", 0.5, 0.5, 0.5], ["H", "24e", 0.2995, 0, 0]], "relaxed_in": "r²SCAN", "starting_structure": "a calculated one from the Alexandria database"}, "values": {"band_gap_eV": 4.63, "gap_type": "direct", "valence_top_at": "X", "conduction_bottom_at": "X", "least_direct_gap_eV": 4.63, "band_gap_with_spin_orbit_eV": 4.27, "gap_type_with_spin_orbit": "indirect, but nearly direct", "least_direct_gap_with_spin_orbit_eV": 4.28}, "ground_state": {"method": "r²SCAN", "program": "dft", "energy_above_hull_meV_per_atom": 0, "band_gap_eV": 3.66, "band_gap_with_spin_orbit_eV": 3.34, "magnetic_order": "none"}, "notes_on_the_results": {"notes": ["The valence bands are as high at W, to within 0.01 eV."]}, "run_times": {"this_property": ["HSE06 single point with band energies, 2 runs (10 atoms): 6 s (3×3×3 k-mesh, bands at 2 k-points) and 8 s (4×4×4 k-mesh, bands at 1 k-point) on 16 vCPUs (AMD EPYC).", "HSE06+SOC single point with band energies (10 atoms, 3×3×3 k-mesh, bands at 2 k-points): 17 s on 16 vCPUs (AMD EPYC).", "Together these used 8.3 vCPU-minutes."]}}